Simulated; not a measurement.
{"material": "NiZn on Si(110)", "family": "metallic compounds on silicon and germanium", "design": {"semiconductor": "Si", "face": "(110)", "contact": "NiZn"}, "name": "NiZn on Si(110)", "semiconductor": "Si", "semiconductor_face": "(110)", "contact": "NiZn", "contact_structure": "relaxed from COD 1538139", "contact_space_group": "P4/mmm", "spin": "none, so any magnetic order is left out", "terminating_element": null, "segregated_element": null, "method": "Periodic cells of alternating semiconductor and contact, each with two interfaces and its own orientation of the contact, which takes the strain. The learned potential PET-MAD chose each cell's endings and arrangement. Our DFT code then relaxed all but the semiconductor's middle in r²SCAN (PAW, 480 eV). A barrier joins r²SCAN's Fermi level to the bulk's HSE06 band edges through the electrostatic potential in that middle, with spin–orbit coupling in the valence edge. It and the interface energy are means of the cell's two interfaces. The interface energy is against the bulk semiconductor and the strained contact, whose strain energy is the learned potential's, at the chemical potentials given, which are in the middle of any range that is left free, and against the pure element for any added atoms. That with no reservoir has each cell at the potentials that favour it least, of those that the two crystals allow. A relaxation has settled once its forces are under 0.12 eV/Å and the next step promises under 0.03 eV, or once they are under 0.35 eV/Å and two steps have gained under 0.03 eV.", "check_against_measurements": {"summary": "This method failed its comparison with measurements on such contacts. Against published barriers of 12 compound contacts on Si and Ge, half of them sputtered nitrides and most with one reading, it was 0.30 eV off (root mean square). The difference between two contacts was 0.36 eV off, which is worse than the 0.26 eV of predicting none, and had the right sign in only 7 of 18 pairs that differ by 0.2 eV or more. Three of the nitrides, including the worst miss, had an amorphous layer at the interface, which the calculation lacks, but it fails without them too. SiGe and interface energies are unchecked. So these values are this method's, and aren't known to be a real contact's.", "properties": {}}, "notes": ["every interface is clean and at 0 K; the search lets the outer 3 to 4 Å of each crystal mix, which for a reactive metal can take up most or all of the contact, as that may be only 11 Å thick", "the search is short and can miss the lowest arrangement, and the barriers have no image lowering or band bending", "the k-mesh is shifted to leave out the zone's centre, so states at a band's very edge aren't sampled; a negative barrier means that the Fermi level lies in the band, and its size is rough", "VASP supplied the band edges' small steps from the k-mesh to the true extrema, and the spin–orbit shift"], "caution": "Some of these results are doubtful; see the notes after them.", "electron_barrier_eV": 0.49, "hole_barrier_eV": 0.63, "hse06_band_gap_eV": 1.12, "interface_energy_J_per_m2": 0.05, "interface_energy_with_no_reservoir_J_per_m2": 0.38, "values_are": "means over the cells", "cells_without_a_result": 0, "barrier_standard_error_eV": 0.08, "barrier_standard_error_is": "from the 0.14 eV by which such a contact's cells usually scatter", "chemical_potentials_against_the_elements_eV": {"Si": 0.0, "Ni": -0.25, "Zn": -0.25}, "cells": [{"contact_face": "(001)", "contact_strains_percent": [1.1, -4.7], "area_angstrom2": 83.7, "formula": "Ni63Si113Zn48", "electron_barrier_eV": 0.52, "hole_barrier_eV": 0.6, "interface_energy_J_per_m2": -0.14, "rough_electron_barriers_at_the_semiconductors_upper_and_lower_faces_from_the_field_in_its_middle_eV": [0.46, 0.59], "k_mesh": [4, 4, 1], "largest_force_eV_per_angstrom": 0.048, "relaxation_settled": true, "thickest_mixed_layer_angstrom": 1.8, "contact_atoms": 111, "contact_atoms_over_3.6_angstrom_from_the_semiconductors": 60, "structure_from_the_learned_potential": {"lattice_angstrom": [[7.693, 0.0, 0.0], [0.0, 10.879, 0.0], [1.901, -0.905, 41.328]], "species": ["Ni", "Ni", "Ni", "Ni", "Ni", "Ni", "Ni", "Ni", "Ni", "Ni", "Ni", "Ni", "Zn", "Zn", "Zn", "Zn", "Zn", "Zn", "Zn", "Zn", "Zn", "Zn", "Zn", "Zn", "Ni", "Ni", "Ni", "Ni", "Ni", "Ni", "Ni", "Ni", "Si", "Si", "Si", "Si", "Si", "Si", "Si", "Si", "Ni", "Ni", "Ni", "Ni", "Ni", "Ni", "Si", "Si", "Si", "Si", "Si", "Si", "Si", "Si", "Si", "Si", "Si", "Si", "Si", "Si", "Si", "Si", "Si", "Si", "Si", "Si", "Si", "Si", "Si", "Si", "Si", "Si", "Si", "Si", "Si", "Si", "Si", "Si", "Si", "Si", "Si", "Si", "Si", "Si", "Si", "Si", "Si", "Si", "Si", "Si", "Si", "Si", "Si", "Si", "Si", "Si", "Si", "Si", "Si", "Si", "Si", "Si", "Si", "Si", "Si", "Si", "Si", "Si", "Si", "Si", "Si", "Si", "Si", "Si", "Si", "Si", "Si", "Si", "Si", "Si", "Si", "Si", "Si", "Si", "Si", "Si", "Si", "Si", "Si", "Si", "Si", "Si", "Si", "Si", "Si", "Si", "Si", "Si", "Si", "Si", "Si", "Si", "Ni", "Ni", "Ni", "Ni", "Si", "Si", "Si", "Si", "Si", "Si", "Si", "Si", "Ni", "Ni", "Ni", "Ni", "Si", "Ni", "Ni", "Ni", "Ni", "Ni", "Zn", "Zn", "Zn", "Zn", "Zn", "Zn", "Zn", "Zn", "Zn", "Zn", "Zn", "Zn", "Ni", "Ni", "Ni", "Ni", "Ni", "Ni", "Ni", "Ni", "Ni", "Ni", "Ni", "Ni", "Zn", "Zn", "Zn", "Zn", "Zn", "Zn", "Zn", "Zn", "Zn", "Zn", "Zn", "Zn", "Ni", "Ni", "Ni", "Ni", "Ni", "Ni", "Ni", "Ni", "Ni", "Ni", "Ni", "Ni", "Zn", "Zn", "Zn", "Zn", "Zn", "Zn", "Zn", "Zn", "Zn", "Zn", "Zn", "Zn"], "cartesian_positions_angstrom": [[5.729, 2.458, -18.42], [1.967, 2.467, -18.412], [0.024, 4.332, -18.379], [0.004, 0.562, -18.307], [3.83, 4.305, -18.349], [5.779, 6.104, -18.288], [3.842, 0.629, -18.272], [5.775, 9.676, -18.233], [1.931, 6.086, -18.274], [1.924, 9.673, -18.234], [3.841, 7.887, -18.226], [0.019, 7.879, -18.218], [0.008, 2.457, -16.959], [3.833, 2.569, -16.783], [5.794, 4.224, -16.741], [5.76, 0.674, -16.674], [1.924, 0.652, -16.647], [3.854, 6.019, -16.627], [5.78, 7.879, -16.601], [0.02, 6.026, -16.598], [1.899, 4.274, -16.645], [1.929, 7.826, -16.573], [3.84, 9.723, -16.567], [0.011, 9.725, -16.554], [3.849, 1.015, -15.037], [7.659, 1.034, -15.03], [7.642, 3.856, -15.014], [5.79, 5.981, -15.002], [5.777, 9.674, -14.892], [1.924, 9.565, -14.846], [3.856, 7.832, -14.795], [0.009, 7.869, -14.765], [1.876, 2.462, -14.66], [5.764, 2.438, -14.615], [3.811, 5.647, -13.951], [0.038, 5.765, -13.786], [3.84, 10.076, -13.666], [0.005, 10.121, -13.644], [1.95, 7.487, -13.628], [5.765, 7.762, -13.6], [1.928, 0.663, -13.357], [1.937, 4.422, -13.306], [5.74, 0.647, -13.298], [5.786, 4.318, -13.129], [3.817, 2.498, -13.096], [7.691, 2.383, -12.957], [3.834, 4.369, -11.85], [1.938, 2.408, -11.815], [0.034, 4.322, -11.795], [5.733, 2.388, -11.808], [1.947, 8.18, -11.384], [3.862, 9.539, -11.381], [0.031, 9.533, -11.377], [5.789, 8.214, -11.331], [3.842, 5.365, -9.686], [0.022, 5.359, -9.663], [1.939, 1.464, -9.628], [5.768, 1.456, -9.628], [5.782, 6.698, -9.59], [1.932, 6.727, -9.585], [0.012, 0.118, -9.579], [3.849, 0.105, -9.566], [5.778, 8.149, -7.713], [0.007, 9.536, -7.716], [1.928, 8.155, -7.702], [3.852, 4.081, -7.706], [3.854, 9.527, -7.708], [0.009, 4.076, -7.692], [5.774, 2.745, -7.676], [1.932, 2.744, -7.674], [5.775, 6.814, -5.773], [5.773, 1.354, -5.772], [1.927, 6.811, -5.77], [1.928, 1.351, -5.772], [0.002, -0.01, -5.771], [0.002, 5.453, -5.774], [3.851, -0.011, -5.77], [3.851, 5.453, -5.78], [0.0, 9.519, -3.846], [0.0, 4.08, -3.846], [3.846, 9.519, -3.846], [3.846, 4.08, -3.846], [1.923, 2.72, -3.846], [1.923, 8.159, -3.846], [5.77, 2.72, -3.846], [5.77, 8.159, -3.846], [1.923, 1.36, -1.923], [1.923, 6.8, -1.923], [5.77, 1.36, -1.923], [5.77, 6.8, -1.923], [3.846, 5.44, -1.923], [3.846, 0.0, -1.923], [0.0, 5.44, -1.923], [0.0, 0.0, -1.923], [3.846, 4.08, 0.0], [3.846, 9.519, 0.0], [0.0, 4.08, 0.0], [0.0, 9.519, 0.0], [5.77, 8.159, 0.0], [5.77, 2.72, 0.0], [1.923, 8.159, 0.0], [1.923, 2.72, 0.0], [5.77, 6.8, 1.923], [5.77, 1.36, 1.923], [1.923, 6.8, 1.923], [1.923, 1.36, 1.923], [0.0, 0.0, 1.923], [0.0, 5.44, 1.923], [3.846, 0.0, 1.923], [3.846, 5.44, 1.923], [0.0, 9.519, 3.846], [0.0, 4.08, 3.846], [3.846, 9.519, 3.846], [3.846, 4.08, 3.846], [1.923, 2.72, 3.846], [1.923, 8.159, 3.846], [5.77, 2.72, 3.846], [5.77, 8.159, 3.846], [1.917, 1.37, 5.78], [1.916, 6.789, 5.772], [5.77, 1.369, 5.78], [5.769, 6.781, 5.757], [3.839, 5.464, 5.742], [3.841, -0.016, 5.783], [-0.002, 5.451, 5.771], [-0.002, -0.021, 5.786], [-0.006, 9.396, 7.655], [3.839, 9.398, 7.647], [1.913, 2.828, 7.648], [5.769, 2.832, 7.646], [3.84, 4.166, 7.675], [5.762, 8.058, 7.716], [-0.001, 4.181, 7.746], [1.916, 8.054, 7.752], [3.834, 0.016, 9.399], [5.766, 1.33, 9.4], [1.909, 1.331, 9.408], [-0.009, 10.888, 9.415], [3.858, 5.165, 9.807], [5.764, 7.066, 9.864], [0.019, 5.187, 9.916], [1.875, 7.051, 9.92], [5.766, 5.179, 11.14], [1.973, 5.163, 11.194], [3.817, 7.012, 11.228], [7.657, 7.079, 11.238], [3.857, 3.436, 11.454], [3.808, 10.461, 11.674], [5.798, 1.746, 11.687], [1.879, 1.689, 11.71], [-0.004, 10.543, 11.72], [5.742, 8.489, 11.797], [1.869, 8.217, 12.081], [0.015, 4.072, 12.112], [5.738, 10.604, 12.88], [1.908, 10.513, 12.898], [7.674, 1.78, 12.896], [3.843, 1.573, 12.891], [3.8, 5.354, 12.926], [5.616, 3.625, 13.037], [2.099, 3.564, 13.05], [3.831, 8.712, 13.092], [7.611, 8.734, 13.111], [5.616, 6.733, 13.191], [5.759, 1.605, 14.685], [1.905, 1.588, 14.689], [7.669, 10.659, 14.691], [3.822, 10.638, 14.7], [7.639, 6.908, 14.747], [-0.001, 3.446, 14.755], [1.887, 8.747, 14.752], [5.732, 8.783, 14.758], [1.926, 5.211, 14.842], [3.837, 3.343, 14.85], [3.811, 6.97, 14.907], [5.75, 5.132, 14.972], [7.671, 8.818, 16.344], [5.748, 10.651, 16.347], [-0.019, 1.555, 16.368], [1.9, 10.644, 16.346], [3.812, 8.852, 16.378], [1.902, 3.345, 16.427], [3.83, 1.511, 16.411], [1.87, 6.985, 16.441], [5.76, 3.307, 16.462], [5.765, 7.007, 16.452], [0.017, 5.178, 16.472], [3.807, 5.152, 16.545], [7.669, 7.031, 18.067], [3.823, 7.036, 18.055], [1.892, 8.843, 18.035], [7.673, 10.62, 18.038], [5.751, 8.845, 18.03], [3.821, 10.614, 18.071], [1.896, 1.525, 18.073], [7.679, 3.33, 18.092], [5.756, 1.513, 18.096], [3.824, 3.314, 18.104], [1.898, 5.162, 18.108], [5.762, 5.173, 18.08], [7.667, 8.807, 19.715], [3.83, 8.8, 19.716], [1.898, 10.591, 19.743], [7.683, 1.519, 19.751], [5.753, 10.579, 19.736], [3.816, 1.515, 19.75], [1.9, 3.349, 19.74], [7.67, 5.205, 19.699], [5.756, 3.366, 19.726], [3.834, 5.208, 19.694], [1.904, 7.022, 19.681], [5.748, 7.025, 19.694], [7.672, 7.003, 21.389], [3.83, 6.998, 21.389], [1.904, 8.755, 21.392], [7.668, 10.56, 21.391], [5.748, 8.777, 21.416], [3.828, 10.562, 21.39], [1.903, 1.529, 21.381], [7.67, 3.407, 21.346], [5.748, 1.533, 21.334], [3.832, 3.404, 21.326], [1.906, 5.234, 21.346], [5.752, 5.226, 21.36]]}, "structure_relaxed_in_r2scan": {"lattice_angstrom": [[7.693, 0.0, 0.0], [0.0, 10.879, 0.0], [1.9, -0.898, 41.341]], "species": ["Ni", "Ni", "Ni", "Ni", "Ni", "Ni", "Ni", "Ni", "Ni", "Ni", "Ni", "Ni", "Zn", "Zn", "Zn", "Zn", "Zn", "Zn", "Zn", "Zn", "Zn", "Zn", "Zn", "Zn", "Ni", "Ni", "Ni", "Ni", "Ni", "Ni", "Ni", "Ni", "Si", "Si", "Si", "Si", "Si", "Si", "Si", "Si", "Ni", "Ni", "Ni", "Ni", "Ni", "Ni", "Si", "Si", "Si", "Si", "Si", "Si", "Si", "Si", "Si", "Si", "Si", "Si", "Si", "Si", "Si", "Si", "Si", "Si", "Si", "Si", "Si", "Si", "Si", "Si", "Si", "Si", "Si", "Si", "Si", "Si", "Si", "Si", "Si", "Si", "Si", "Si", "Si", "Si", "Si", "Si", "Si", "Si", "Si", "Si", "Si", "Si", "Si", "Si", "Si", "Si", "Si", "Si", "Si", "Si", "Si", "Si", "Si", "Si", "Si", "Si", "Si", "Si", "Si", "Si", "Si", "Si", "Si", "Si", "Si", "Si", "Si", "Si", "Si", "Si", "Si", "Si", "Si", "Si", "Si", "Si", "Si", "Si", "Si", "Si", "Si", "Si", "Si", "Si", "Si", "Si", "Si", "Si", "Si", "Si", "Si", "Si", "Ni", "Ni", "Ni", "Ni", "Si", "Si", "Si", "Si", "Si", "Si", "Si", "Si", "Ni", "Ni", "Ni", "Ni", "Si", "Ni", "Ni", "Ni", "Ni", "Ni", "Zn", "Zn", "Zn", "Zn", "Zn", "Zn", "Zn", "Zn", "Zn", "Zn", "Zn", "Zn", "Ni", "Ni", "Ni", "Ni", "Ni", "Ni", "Ni", "Ni", "Ni", "Ni", "Ni", "Ni", "Zn", "Zn", "Zn", "Zn", "Zn", "Zn", "Zn", "Zn", "Zn", "Zn", "Zn", "Zn", "Ni", "Ni", "Ni", "Ni", "Ni", "Ni", "Ni", "Ni", "Ni", "Ni", "Ni", "Ni", "Zn", "Zn", "Zn", "Zn", "Zn", "Zn", "Zn", "Zn", "Zn", "Zn", "Zn", "Zn"], "cartesian_positions_angstrom": [[5.733, 2.451, -18.441], [1.962, 2.458, -18.429], [0.019, 4.335, -18.398], [0.01, 0.546, -18.322], [3.832, 4.31, -18.375], [5.776, 6.111, -18.287], [3.838, 0.613, -18.287], [5.775, 9.666, -18.237], [1.933, 6.093, -18.284], [1.928, 9.667, -18.233], [3.844, 7.884, -18.22], [0.018, 7.88, -18.218], [0.007, 2.449, -16.981], [3.833, 2.556, -16.819], [5.795, 4.216, -16.766], [5.763, 0.678, -16.685], [1.926, 0.658, -16.646], [3.853, 6.002, -16.624], [5.784, 7.879, -16.603], [0.021, 6.017, -16.605], [1.894, 4.258, -16.688], [1.931, 7.822, -16.57], [3.842, 9.727, -16.554], [0.017, 9.732, -16.544], [3.861, 1.047, -15.041], [7.658, 1.071, -15.033], [7.64, 3.85, -15.028], [5.789, 5.966, -15.022], [5.787, 9.675, -14.893], [1.926, 9.555, -14.841], [3.871, 7.846, -14.787], [0.008, 7.868, -14.771], [1.884, 2.495, -14.628], [5.764, 2.463, -14.577], [3.817, 5.672, -13.933], [0.036, 5.765, -13.795], [3.845, 10.107, -13.67], [0.01, 10.163, -13.636], [1.953, 7.444, -13.65], [5.775, 7.751, -13.614], [1.937, 0.671, -13.37], [1.939, 4.433, -13.291], [5.743, 0.647, -13.302], [5.78, 4.316, -13.11], [3.824, 2.483, -13.069], [7.688, 2.403, -12.958], [3.826, 4.366, -11.854], [1.932, 2.409, -11.812], [0.038, 4.341, -11.81], [5.739, 2.372, -11.798], [1.934, 8.155, -11.393], [3.844, 9.521, -11.379], [0.02, 9.52, -11.373], [5.779, 8.196, -11.328], [3.836, 5.348, -9.681], [0.018, 5.343, -9.659], [1.934, 1.472, -9.625], [5.762, 1.455, -9.618], [5.775, 6.68, -9.589], [1.926, 6.712, -9.587], [0.01, 0.116, -9.589], [3.84, 0.1, -9.58], [5.774, 8.143, -7.721], [0.001, 9.533, -7.724], [1.924, 8.153, -7.713], [3.848, 4.076, -7.695], [3.85, 9.523, -7.718], [0.004, 4.071, -7.683], [5.77, 2.739, -7.665], [1.929, 2.739, -7.663], [5.772, 6.815, -5.773], [5.771, 1.348, -5.767], [1.924, 6.815, -5.773], [1.926, 1.345, -5.768], [0.0, -0.016, -5.776], [0.002, 5.454, -5.774], [3.85, -0.017, -5.775], [3.849, 5.455, -5.779], [0.0, 9.519, -3.846], [0.0, 4.08, -3.846], [3.846, 9.519, -3.846], [3.846, 4.08, -3.846], [1.923, 2.72, -3.846], [1.923, 8.159, -3.846], [5.77, 2.72, -3.846], [5.77, 8.159, -3.846], [1.923, 1.36, -1.923], [1.923, 6.8, -1.923], [5.77, 1.36, -1.923], [5.77, 6.8, -1.923], [3.846, 5.44, -1.923], [3.846, 0.0, -1.923], [0.0, 5.44, -1.923], [0.0, 0.0, -1.923], [3.846, 4.08, 0.0], [3.846, 9.519, 0.0], [0.0, 4.08, 0.0], [0.0, 9.519, 0.0], [5.77, 8.159, 0.0], [5.77, 2.72, 0.0], [1.923, 8.159, 0.0], [1.923, 2.72, 0.0], [5.77, 6.8, 1.923], [5.77, 1.36, 1.923], [1.923, 6.8, 1.923], [1.923, 1.36, 1.923], [0.0, 0.0, 1.923], [0.0, 5.44, 1.923], [3.846, 0.0, 1.923], [3.846, 5.44, 1.923], [0.0, 9.519, 3.846], [0.0, 4.08, 3.846], [3.846, 9.519, 3.846], [3.846, 4.08, 3.846], [1.923, 2.72, 3.846], [1.923, 8.159, 3.846], [5.77, 2.72, 3.846], [5.77, 8.159, 3.846], [1.917, 1.371, 5.788], [1.916, 6.789, 5.763], [5.771, 1.37, 5.787], [5.771, 6.782, 5.751], [3.841, 5.465, 5.736], [3.842, -0.016, 5.789], [-0.001, 5.451, 5.76], [-0.001, -0.022, 5.793], [-0.003, 9.392, 7.664], [3.84, 9.39, 7.651], [1.913, 2.837, 7.654], [5.77, 2.843, 7.648], [3.839, 4.182, 7.682], [5.766, 8.045, 7.722], [-0.002, 4.198, 7.743], [1.918, 8.037, 7.754], [3.836, 0.011, 9.4], [5.765, 1.345, 9.401], [1.911, 1.344, 9.414], [-0.009, 10.888, 9.418], [3.85, 5.162, 9.82], [5.765, 7.077, 9.884], [0.015, 5.19, 9.914], [1.883, 7.051, 9.93], [5.766, 5.169, 11.11], [1.957, 5.135, 11.152], [3.819, 7.018, 11.212], [7.668, 7.085, 11.22], [3.838, 3.433, 11.468], [3.821, 10.444, 11.686], [5.787, 1.766, 11.699], [1.871, 1.681, 11.735], [0.003, 10.568, 11.74], [5.76, 8.492, 11.812], [1.878, 8.228, 12.068], [-0.004, 4.058, 12.083], [5.741, 10.604, 12.873], [1.931, 10.494, 12.886], [7.655, 1.802, 12.889], [3.84, 1.575, 12.877], [3.773, 5.378, 12.917], [5.604, 3.647, 13.04], [2.07, 3.574, 13.046], [3.844, 8.686, 13.1], [7.629, 8.738, 13.112], [5.628, 6.7, 13.166], [5.758, 1.607, 14.681], [1.906, 1.585, 14.682], [7.67, 10.666, 14.69], [3.83, 10.64, 14.702], [7.645, 6.915, 14.756], [0.005, 3.448, 14.763], [1.896, 8.752, 14.759], [5.742, 8.786, 14.76], [1.943, 5.199, 14.874], [3.836, 3.342, 14.852], [3.826, 6.961, 14.913], [5.752, 5.126, 14.992], [7.676, 8.834, 16.351], [5.755, 10.666, 16.358], [-0.017, 1.55, 16.383], [1.897, 10.658, 16.357], [3.816, 8.86, 16.378], [1.906, 3.324, 16.441], [3.828, 1.508, 16.426], [1.875, 6.992, 16.456], [5.761, 3.286, 16.471], [5.766, 7.011, 16.461], [0.022, 5.178, 16.482], [3.816, 5.146, 16.562], [7.67, 7.035, 18.074], [3.828, 7.038, 18.062], [1.898, 8.85, 18.04], [7.674, 10.619, 18.06], [5.752, 8.851, 18.032], [3.824, 10.61, 18.084], [1.9, 1.518, 18.098], [7.679, 3.332, 18.098], [5.755, 1.507, 18.123], [3.826, 3.315, 18.12], [1.904, 5.16, 18.119], [5.764, 5.173, 18.09], [7.668, 8.807, 19.718], [3.833, 8.8, 19.721], [1.898, 10.582, 19.755], [7.687, 1.525, 19.758], [5.753, 10.567, 19.75], [3.814, 1.514, 19.755], [1.897, 3.353, 19.74], [7.672, 5.208, 19.695], [5.757, 3.372, 19.732], [3.836, 5.214, 19.704], [1.906, 7.03, 19.674], [5.749, 7.033, 19.691], [7.674, 7.003, 21.385], [3.831, 7.004, 21.388], [1.904, 8.746, 21.391], [7.669, 10.556, 21.39], [5.751, 8.767, 21.417], [3.828, 10.558, 21.39], [1.905, 1.529, 21.378], [7.672, 3.417, 21.341], [5.748, 1.531, 21.328], [3.828, 3.406, 21.318], [1.905, 5.246, 21.343], [5.755, 5.242, 21.355]]}}, {"contact_face": "(001)", "contact_strains_percent": [1.1, -4.7], "area_angstrom2": 41.8, "formula": "Ni33Si57Zn24", "electron_barrier_eV": 0.44, "hole_barrier_eV": 0.68, "interface_energy_J_per_m2": 0.07, "rough_electron_barriers_at_the_semiconductors_upper_and_lower_faces_from_the_field_in_its_middle_eV": [0.36, 0.51], "k_mesh": [6, 4, 1], "largest_force_eV_per_angstrom": 0.053, "relaxation_settled": true, "thickest_mixed_layer_angstrom": 0.6, "contact_atoms": 57, "contact_atoms_over_3.6_angstrom_from_the_semiconductors": 33, "structure_from_the_learned_potential": {"lattice_angstrom": [[0.0, 5.44, 0.0], [-7.693, 0.0, 0.0], [-2.934, -2.502, 41.441]], "species": ["Ni", "Ni", "Ni", "Ni", "Ni", "Ni", "Zn", "Zn", "Zn", "Zn", "Zn", "Zn", "Ni", "Ni", "Ni", "Ni", "Ni", "Ni", "Si", "Si", "Si", "Si", "Si", "Ni", "Si", "Si", "Si", "Si", "Si", "Si", "Si", "Si", "Si", "Si", "Si", "Si", "Si", "Si", "Si", "Si", "Si", "Si", "Si", "Si", "Si", "Si", "Si", "Si", "Si", "Si", "Si", "Si", "Si", "Si", "Si", "Si", "Si", "Si", "Si", "Si", "Si", "Si", "Si", "Si", "Si", "Si", "Si", "Si", "Si", "Si", "Si", "Si", "Ni", "Ni", "Si", "Si", "Si", "Si", "Ni", "Ni", "Ni", "Ni", "Ni", "Ni", "Zn", "Zn", "Zn", "Zn", "Zn", "Zn", "Ni", "Ni", "Ni", "Ni", "Ni", "Ni", "Zn", "Zn", "Zn", "Zn", "Zn", "Zn", "Ni", "Ni", "Ni", "Ni", "Ni", "Ni", "Zn", "Zn", "Zn", "Zn", "Zn", "Zn"], "cartesian_positions_angstrom": [[-2.514, 0.448, -16.492], [-5.095, 0.448, -16.492], [-5.092, 3.153, -16.477], [-2.517, 3.154, -16.478], [-7.651, 3.161, -16.472], [-7.651, 0.445, -16.471], [-3.805, 4.532, -14.905], [-3.804, 1.778, -14.851], [-1.247, 1.801, -14.843], [-6.363, 1.8, -14.844], [-1.237, 4.529, -14.842], [-6.373, 4.529, -14.841], [-2.569, 3.185, -13.165], [-5.038, 3.18, -13.165], [-2.563, 0.386, -13.101], [-5.044, 0.389, -13.102], [-7.649, 0.505, -13.075], [-7.65, 3.142, -13.039], [-1.404, 1.848, -11.82], [-6.202, 1.85, -11.818], [-1.225, 4.532, -11.758], [-6.381, 4.533, -11.751], [-3.807, 4.382, -11.653], [-3.793, 1.792, -11.302], [-0.008, 5.267, -9.695], [-3.831, 0.013, -9.594], [-1.906, 1.393, -9.587], [-5.772, 1.365, -9.585], [-5.763, 2.738, -7.689], [-1.913, 2.741, -7.678], [-7.685, 4.056, -7.695], [-3.837, 4.085, -7.678], [-5.766, 1.362, -5.772], [-1.918, 1.359, -5.77], [-3.844, 0.005, -5.762], [0.005, 0.003, -5.783], [-3.846, 4.08, -3.846], [0.0, 4.08, -3.846], [-1.923, 2.72, -3.846], [-5.77, 2.72, -3.846], [-1.923, 1.36, -1.923], [-5.77, 1.36, -1.923], [0.0, 0.0, -1.923], [-3.846, 0.0, -1.923], [0.0, 4.08, 0.0], [-3.846, 4.08, 0.0], [-5.77, 2.72, 0.0], [-1.923, 2.72, 0.0], [-5.77, 1.36, 1.923], [-1.923, 1.36, 1.923], [-3.846, 0.0, 1.923], [0.0, 0.0, 1.923], [-3.846, 4.08, 3.846], [0.0, 4.08, 3.846], [-1.923, 2.72, 3.846], [-5.77, 2.72, 3.846], [-1.927, 1.357, 5.77], [-5.773, 1.36, 5.772], [-0.005, -0.003, 5.772], [-3.85, 0.0, 5.771], [-0.014, 4.064, 7.689], [-5.77, 2.727, 7.69], [-3.845, 4.084, 7.698], [-1.938, 2.708, 7.699], [-7.699, 0.015, 9.584], [-5.785, 1.327, 9.58], [-3.863, 5.434, 9.634], [-1.926, 1.353, 9.634], [-3.887, 4.025, 11.538], [-5.857, 2.582, 11.541], [-7.63, 4.193, 11.543], [-1.916, 2.752, 11.545], [-4.182, 2.276, 13.253], [-1.6, 4.502, 13.259], [-4.044, 4.762, 13.717], [-1.744, 2.007, 13.719], [-6.899, 4.753, 13.741], [-6.58, 2.018, 13.741], [-5.416, 0.618, 14.989], [-0.371, 0.712, 14.991], [-2.894, 0.662, 15.057], [-5.451, 3.454, 15.068], [-0.335, 3.314, 15.069], [-2.894, 3.385, 15.152], [-4.186, 2.013, 16.756], [-1.602, 4.754, 16.756], [-6.75, 4.759, 16.76], [-6.731, 2.01, 16.761], [-1.611, 2.007, 16.811], [-4.178, 4.76, 16.81], [-5.464, 3.379, 18.388], [-0.323, 3.386, 18.388], [-2.894, 3.382, 18.39], [-0.323, 0.656, 18.407], [-5.464, 0.667, 18.408], [-2.894, 0.662, 18.413], [-4.177, 2.029, 20.038], [-1.609, 2.028, 20.037], [-6.741, 2.028, 20.044], [-4.178, 4.737, 20.039], [-1.61, 4.736, 20.04], [-6.739, 4.737, 20.046], [-2.893, 0.663, 21.672], [-0.33, 0.662, 21.677], [-5.456, 0.662, 21.677], [-2.893, 3.378, 21.681], [-0.329, 3.379, 21.687], [-5.457, 3.378, 21.687], [-4.172, 2.018, 23.322], [-1.613, 2.018, 23.322], [-6.739, 2.016, 23.326], [-4.17, 4.744, 23.317], [-1.615, 4.744, 23.317], [-6.739, 4.745, 23.32]]}, "structure_relaxed_in_r2scan": {"lattice_angstrom": [[0.0, 5.44, 0.0], [-7.693, 0.0, 0.0], [-2.926, -2.489, 41.481]], "species": ["Ni", "Ni", "Ni", "Ni", "Ni", "Ni", "Zn", "Zn", "Zn", "Zn", "Zn", "Zn", "Ni", "Ni", "Ni", "Ni", "Ni", "Ni", "Si", "Si", "Si", "Si", "Si", "Ni", "Si", "Si", "Si", "Si", "Si", "Si", "Si", "Si", "Si", "Si", "Si", "Si", "Si", "Si", "Si", "Si", "Si", "Si", "Si", "Si", "Si", "Si", "Si", "Si", "Si", "Si", "Si", "Si", "Si", "Si", "Si", "Si", "Si", "Si", "Si", "Si", "Si", "Si", "Si", "Si", "Si", "Si", "Si", "Si", "Si", "Si", "Si", "Si", "Ni", "Ni", "Si", "Si", "Si", "Si", "Ni", "Ni", "Ni", "Ni", "Ni", "Ni", "Zn", "Zn", "Zn", "Zn", "Zn", "Zn", "Ni", "Ni", "Ni", "Ni", "Ni", "Ni", "Zn", "Zn", "Zn", "Zn", "Zn", "Zn", "Ni", "Ni", "Ni", "Ni", "Ni", "Ni", "Zn", "Zn", "Zn", "Zn", "Zn", "Zn"], "cartesian_positions_angstrom": [[-2.516, 0.434, -16.519], [-5.108, 0.437, -16.519], [-5.104, 3.141, -16.494], [-2.521, 3.141, -16.493], [-7.658, 3.152, -16.488], [-7.658, 0.43, -16.497], [-3.814, 4.53, -14.921], [-3.812, 1.755, -14.879], [-1.252, 1.779, -14.858], [-6.373, 1.779, -14.856], [-1.244, 4.52, -14.841], [-6.381, 4.519, -14.839], [-2.593, 3.156, -13.2], [-5.036, 3.156, -13.194], [-2.574, 0.381, -13.079], [-5.053, 0.376, -13.082], [-7.664, 0.488, -13.054], [-7.663, 3.106, -13.066], [-1.422, 1.864, -11.819], [-6.214, 1.856, -11.824], [-1.244, 4.48, -11.756], [-6.385, 4.478, -11.763], [-3.812, 4.343, -11.645], [-3.824, 1.759, -11.245], [0.035, 5.242, -9.729], [-3.818, -0.002, -9.584], [-1.87, 1.373, -9.574], [-5.766, 1.379, -9.574], [-5.756, 2.75, -7.681], [-1.902, 2.748, -7.684], [-7.676, 4.078, -7.693], [-3.83, 4.097, -7.662], [-5.76, 1.369, -5.772], [-1.914, 1.369, -5.772], [-3.837, 0.015, -5.753], [0.01, 0.012, -5.78], [-3.846, 4.08, -3.846], [0.0, 4.08, -3.846], [-1.923, 2.72, -3.846], [-5.77, 2.72, -3.846], [-1.923, 1.36, -1.923], [-5.77, 1.36, -1.923], [0.0, 0.0, -1.923], [-3.846, 0.0, -1.923], [0.0, 4.08, 0.0], [-3.846, 4.08, 0.0], [-5.77, 2.72, 0.0], [-1.923, 2.72, 0.0], [-5.77, 1.36, 1.923], [-1.923, 1.36, 1.923], [-3.846, 0.0, 1.923], [0.0, 0.0, 1.923], [-3.846, 4.08, 3.846], [0.0, 4.08, 3.846], [-1.923, 2.72, 3.846], [-5.77, 2.72, 3.846], [-1.928, 1.354, 5.767], [-5.773, 1.362, 5.774], [-0.004, -0.006, 5.777], [-3.849, 0.001, 5.768], [-0.018, 4.061, 7.696], [-5.765, 2.731, 7.694], [-3.843, 4.086, 7.694], [-1.94, 2.705, 7.694], [-7.699, 0.021, 9.583], [-5.782, 1.33, 9.58], [-3.858, 5.428, 9.632], [-1.928, 1.365, 9.633], [-3.889, 4.039, 11.538], [-5.877, 2.583, 11.534], [-7.612, 4.206, 11.54], [-1.914, 2.752, 11.541], [-4.168, 2.318, 13.199], [-1.614, 4.467, 13.208], [-4.047, 4.766, 13.722], [-1.746, 2.007, 13.719], [-6.889, 4.767, 13.74], [-6.589, 2.006, 13.731], [-5.413, 0.621, 14.984], [-0.375, 0.718, 14.984], [-2.891, 0.663, 15.051], [-5.454, 3.444, 15.054], [-0.332, 3.322, 15.054], [-2.893, 3.387, 15.146], [-4.185, 2.009, 16.765], [-1.6, 4.759, 16.767], [-6.749, 4.757, 16.766], [-6.731, 2.011, 16.765], [-1.61, 2.01, 16.825], [-4.178, 4.759, 16.824], [-5.466, 3.379, 18.405], [-0.32, 3.386, 18.405], [-2.894, 3.382, 18.402], [-0.318, 0.657, 18.422], [-5.468, 0.672, 18.422], [-2.893, 0.662, 18.431], [-4.177, 2.029, 20.053], [-1.608, 2.028, 20.056], [-6.742, 2.028, 20.068], [-4.179, 4.737, 20.059], [-1.609, 4.735, 20.057], [-6.737, 4.737, 20.068], [-2.893, 0.664, 21.686], [-0.329, 0.663, 21.691], [-5.456, 0.665, 21.691], [-2.894, 3.38, 21.695], [-0.329, 3.38, 21.706], [-5.456, 3.379, 21.706], [-4.17, 2.015, 23.33], [-1.614, 2.015, 23.332], [-6.74, 2.014, 23.342], [-4.168, 4.747, 23.33], [-1.617, 4.747, 23.327], [-6.738, 4.747, 23.332]]}}, {"contact_face": "(100)", "contact_strains_percent": [1.1, -3.7], "area_angstrom2": 83.7, "formula": "Ni60Si105Zn53", "electron_barrier_eV": 0.52, "hole_barrier_eV": 0.6, "interface_energy_J_per_m2": 0.22, "rough_electron_barriers_at_the_semiconductors_upper_and_lower_faces_from_the_field_in_its_middle_eV": [0.47, 0.57], "k_mesh": [6, 2, 1], "largest_force_eV_per_angstrom": 0.061, "relaxation_settled": true, "thickest_mixed_layer_angstrom": 0.0, "contact_atoms": 113, "contact_atoms_over_3.6_angstrom_from_the_semiconductors": 73, "structure_from_the_learned_potential": {"lattice_angstrom": [[0.0, 5.44, 0.0], [-15.386, 0.0, 0.0], [1.711, -0.042, 40.005]], "species": ["Ni", "Ni", "Ni", "Ni", "Ni", "Ni", "Ni", "Ni", "Ni", "Ni", "Zn", "Zn", "Zn", "Zn", "Zn", "Zn", "Zn", "Zn", "Zn", "Zn", "Ni", "Ni", "Ni", "Ni", "Ni", "Ni", "Ni", "Ni", "Ni", "Ni", "Si", "Si", "Si", "Si", "Si", "Zn", "Si", "Si", "Si", "Si", "Si", "Si", "Si", "Si", "Si", "Si", "Si", "Si", "Si", "Si", "Si", "Si", "Si", "Si", "Si", "Si", "Si", "Si", "Si", "Si", "Si", "Si", "Si", "Si", "Si", "Si", "Si", "Si", "Si", "Si", "Si", "Si", "Si", "Si", "Si", "Si", "Si", "Si", "Si", "Si", "Si", "Si", "Si", "Si", "Si", "Si", "Si", "Si", "Si", "Si", "Si", "Si", "Si", "Si", "Si", "Si", "Si", "Si", "Si", "Si", "Si", "Si", "Si", "Si", "Si", "Si", "Si", "Si", "Si", "Si", "Si", "Si", "Si", "Si", "Si", "Si", "Si", "Si", "Si", "Si", "Si", "Si", "Si", "Si", "Si", "Si", "Si", "Si", "Si", "Si", "Si", "Si", "Zn", "Si", "Si", "Zn", "Si", "Si", "Ni", "Ni", "Ni", "Ni", "Ni", "Ni", "Ni", "Ni", "Ni", "Ni", "Zn", "Zn", "Zn", "Zn", "Zn", "Zn", "Zn", "Zn", "Zn", "Zn", "Ni", "Ni", "Ni", "Ni", "Ni", "Ni", "Ni", "Ni", "Ni", "Ni", "Zn", "Zn", "Zn", "Zn", "Zn", "Zn", "Zn", "Zn", "Zn", "Zn", "Ni", "Ni", "Ni", "Ni", "Ni", "Ni", "Ni", "Ni", "Ni", "Ni", "Zn", "Zn", "Zn", "Zn", "Zn", "Zn", "Zn", "Zn", "Zn", "Zn", "Ni", "Ni", "Ni", "Ni", "Ni", "Ni", "Ni", "Ni", "Ni", "Ni", "Zn", "Zn", "Zn", "Zn", "Zn", "Zn", "Zn", "Zn", "Zn", "Zn"], "cartesian_positions_angstrom": [[-12.674, 3.432, -15.968], [-6.533, 3.432, -15.957], [-12.674, 0.7, -15.963], [-6.52, 0.701, -15.952], [-3.472, 0.698, -15.851], [-0.326, 0.698, -15.849], [-3.458, 3.414, -15.844], [-0.337, 3.415, -15.844], [-9.619, 0.702, -15.836], [-9.608, 3.439, -15.838], [-1.9, 2.037, -14.521], [-7.983, 4.805, -14.526], [-11.232, 4.785, -14.517], [-8.001, 2.069, -14.517], [-5.089, 2.075, -14.519], [-14.097, 2.068, -14.517], [-11.214, 2.088, -14.512], [-5.048, 4.76, -14.502], [-14.137, 4.77, -14.498], [-1.901, 4.775, -14.468], [-9.643, 0.695, -13.079], [-9.562, 3.506, -13.083], [-0.251, 0.744, -13.068], [-3.566, 0.745, -13.058], [-0.301, 3.319, -13.011], [-3.488, 3.318, -13.013], [-6.493, 0.694, -12.898], [-12.642, 0.706, -12.87], [-6.581, 3.447, -12.797], [-12.696, 3.454, -12.787], [-1.899, 2.029, -11.889], [-8.244, 2.081, -11.827], [-10.958, 2.134, -11.821], [-8.117, 4.828, -11.796], [-11.08, 4.765, -11.787], [-1.9, 4.759, -11.807], [-4.803, 4.724, -11.778], [-14.408, 4.746, -11.765], [-5.031, 2.084, -11.756], [-14.182, 2.053, -11.747], [-1.914, 1.187, -9.681], [-9.615, 1.628, -9.677], [-7.741, 0.14, -9.597], [-11.471, 0.121, -9.6], [-3.937, 5.315, -9.59], [-15.282, 5.31, -9.58], [-13.513, 1.393, -9.56], [-5.697, 1.406, -9.568], [-1.919, 2.611, -7.74], [-7.683, 4.156, -7.705], [-11.536, 4.154, -7.7], [-13.432, 2.75, -7.665], [-5.786, 2.754, -7.668], [-9.611, 2.843, -7.696], [-3.823, 3.996, -7.682], [-0.011, 3.988, -7.677], [-13.459, 1.356, -5.765], [-9.611, 1.396, -5.8], [-5.765, 1.358, -5.768], [-1.919, 1.333, -5.767], [-11.529, 0.026, -5.756], [-7.696, 0.026, -5.759], [-3.84, -0.021, -5.785], [-0.0, -0.022, -5.785], [-11.539, 4.08, -3.846], [-7.693, 4.08, -3.846], [-3.846, 4.08, -3.846], [0.0, 4.08, -3.846], [-9.616, 2.72, -3.846], [-5.77, 2.72, -3.846], [-1.923, 2.72, -3.846], [-13.462, 2.72, -3.846], [-9.616, 1.36, -1.923], [-5.77, 1.36, -1.923], [-1.923, 1.36, -1.923], [-13.462, 1.36, -1.923], [-7.693, 0.0, -1.923], [-3.846, 0.0, -1.923], [0.0, 0.0, -1.923], [-11.539, 0.0, -1.923], [-7.693, 4.08, 0.0], [-3.846, 4.08, 0.0], [0.0, 4.08, 0.0], [-11.539, 4.08, 0.0], [-5.77, 2.72, 0.0], [-1.923, 2.72, 0.0], [-13.462, 2.72, 0.0], [-9.616, 2.72, 0.0], [-5.77, 1.36, 1.923], [-1.923, 1.36, 1.923], [-13.462, 1.36, 1.923], [-9.616, 1.36, 1.923], [-3.846, 0.0, 1.923], [0.0, 0.0, 1.923], [-11.539, 0.0, 1.923], [-7.693, 0.0, 1.923], [-3.846, 4.08, 3.846], [0.0, 4.08, 3.846], [-11.539, 4.08, 3.846], [-7.693, 4.08, 3.846], [-1.923, 2.72, 3.846], [-13.462, 2.72, 3.846], [-9.616, 2.72, 3.846], [-5.77, 2.72, 3.846], [-1.917, 1.39, 5.785], [-13.466, 1.374, 5.786], [-9.62, 1.333, 5.77], [-5.781, 1.334, 5.748], [-0.004, 0.024, 5.77], [-11.542, -0.016, 5.786], [-7.706, -0.033, 5.786], [-3.843, 0.022, 5.747], [-7.705, 3.965, 7.671], [-1.925, 2.825, 7.674], [-3.87, 4.091, 7.646], [-11.518, 4.008, 7.689], [-13.497, 2.786, 7.69], [-5.761, 2.697, 7.652], [-15.4, 4.187, 7.744], [-9.616, 2.605, 7.746], [-3.813, 0.012, 9.544], [-5.822, 1.326, 9.546], [-11.628, 5.345, 9.591], [-13.389, 1.445, 9.59], [-7.594, 5.246, 9.6], [-2.044, 1.533, 9.597], [-0.048, 0.176, 9.684], [-9.58, 1.172, 9.684], [-3.266, 4.751, 11.74], [-6.366, 2.025, 11.743], [-3.041, 2.088, 11.767], [-6.584, 4.7, 11.773], [-9.406, 4.725, 11.803], [-12.347, 4.733, 11.796], [-12.664, 2.049, 11.796], [-0.214, 2.054, 11.802], [-9.438, 2.008, 11.89], [-0.184, 4.776, 11.887], [-4.819, 3.39, 12.744], [-4.81, 0.672, 12.827], [-11.046, 3.291, 12.974], [-13.968, 3.489, 12.975], [-11.076, 0.726, 13.052], [-1.782, 3.501, 13.045], [-13.932, 0.613, 13.05], [-7.837, 3.28, 13.054], [-1.84, 0.626, 13.076], [-7.793, 0.714, 13.085], [-9.452, 4.739, 14.475], [-0.176, 2.037, 14.468], [-3.365, 2.048, 14.481], [-6.258, 4.733, 14.487], [-3.402, 4.747, 14.503], [-6.223, 2.029, 14.511], [-0.18, 4.769, 14.524], [-9.449, 2.01, 14.531], [-12.542, 2.045, 14.573], [-12.471, 4.733, 14.574], [-7.856, 3.38, 15.833], [-1.768, 3.392, 15.824], [-7.848, 0.66, 15.838], [-1.779, 0.674, 15.83], [-14.076, 3.4, 15.918], [-14.063, 0.663, 15.918], [-10.957, 0.671, 15.924], [-10.945, 3.374, 15.923], [-4.806, 0.667, 15.964], [-4.808, 3.387, 15.97], [-3.241, 2.03, 17.274], [-0.246, 2.027, 17.24], [-12.519, 2.03, 17.272], [-9.38, 2.022, 17.252], [-6.371, 2.025, 17.279], [-3.24, 4.746, 17.277], [-0.252, 4.752, 17.249], [-12.508, 4.743, 17.272], [-9.385, 4.745, 17.243], [-6.37, 4.744, 17.275], [-1.74, 0.668, 18.661], [-14.071, 0.663, 18.618], [-10.958, 0.666, 18.614], [-7.885, 0.662, 18.655], [-4.797, 0.665, 18.637], [-1.736, 3.384, 18.662], [-14.075, 3.388, 18.619], [-10.954, 3.382, 18.614], [-7.886, 3.386, 18.655], [-4.799, 3.385, 18.64], [-3.275, 2.026, 20.03], [-0.192, 2.023, 20.007], [-12.514, 2.026, 19.988], [-9.441, 2.024, 19.997], [-6.33, 2.024, 20.005], [-3.274, 4.744, 20.03], [-0.195, 4.746, 20.009], [-12.512, 4.744, 19.988], [-9.443, 4.745, 19.995], [-6.329, 4.746, 20.005], [-1.71, 0.663, 21.388], [-14.057, 0.661, 21.374], [-10.972, 0.664, 21.367], [-7.891, 0.665, 21.344], [-4.816, 0.664, 21.396], [-1.706, 3.381, 21.387], [-14.06, 3.383, 21.374], [-10.971, 3.382, 21.364], [-7.888, 3.384, 21.343], [-4.821, 3.383, 21.394], [-3.248, 2.025, 22.741], [-0.185, 2.017, 22.788], [-12.524, 2.023, 22.727], [-9.395, 2.026, 22.734], [-6.395, 2.022, 22.75], [-3.244, 4.738, 22.741], [-0.186, 4.741, 22.795], [-12.528, 4.74, 22.727], [-9.397, 4.745, 22.726], [-6.394, 4.749, 22.742]]}, "structure_relaxed_in_r2scan": {"lattice_angstrom": [[0.0, 5.44, 0.0], [-15.386, 0.0, 0.0], [1.713, -0.046, 40.007]], "species": ["Ni", "Ni", "Ni", "Ni", "Ni", "Ni", "Ni", "Ni", "Ni", "Ni", "Zn", "Zn", "Zn", "Zn", "Zn", "Zn", "Zn", "Zn", "Zn", "Zn", "Ni", "Ni", "Ni", "Ni", "Ni", "Ni", "Ni", "Ni", "Ni", "Ni", "Si", "Si", "Si", "Si", "Si", "Zn", "Si", "Si", "Si", "Si", "Si", "Si", "Si", "Si", "Si", "Si", "Si", "Si", "Si", "Si", "Si", "Si", "Si", "Si", "Si", "Si", "Si", "Si", "Si", "Si", "Si", "Si", "Si", "Si", "Si", "Si", "Si", "Si", "Si", "Si", "Si", "Si", "Si", "Si", "Si", "Si", "Si", "Si", "Si", "Si", "Si", "Si", "Si", "Si", "Si", "Si", "Si", "Si", "Si", "Si", "Si", "Si", "Si", "Si", "Si", "Si", "Si", "Si", "Si", "Si", "Si", "Si", "Si", "Si", "Si", "Si", "Si", "Si", "Si", "Si", "Si", "Si", "Si", "Si", "Si", "Si", "Si", "Si", "Si", "Si", "Si", "Si", "Si", "Si", "Si", "Si", "Si", "Si", "Si", "Si", "Si", "Si", "Zn", "Si", "Si", "Zn", "Si", "Si", "Ni", "Ni", "Ni", "Ni", "Ni", "Ni", "Ni", "Ni", "Ni", "Ni", "Zn", "Zn", "Zn", "Zn", "Zn", "Zn", "Zn", "Zn", "Zn", "Zn", "Ni", "Ni", "Ni", "Ni", "Ni", "Ni", "Ni", "Ni", "Ni", "Ni", "Zn", "Zn", "Zn", "Zn", "Zn", "Zn", "Zn", "Zn", "Zn", "Zn", "Ni", "Ni", "Ni", "Ni", "Ni", "Ni", "Ni", "Ni", "Ni", "Ni", "Zn", "Zn", "Zn", "Zn", "Zn", "Zn", "Zn", "Zn", "Zn", "Zn", "Ni", "Ni", "Ni", "Ni", "Ni", "Ni", "Ni", "Ni", "Ni", "Ni", "Zn", "Zn", "Zn", "Zn", "Zn", "Zn", "Zn", "Zn", "Zn", "Zn"], "cartesian_positions_angstrom": [[-12.676, 3.449, -15.951], [-6.54, 3.451, -15.936], [-12.67, 0.697, -15.954], [-6.522, 0.7, -15.939], [-3.482, 0.716, -15.846], [-0.322, 0.716, -15.844], [-3.462, 3.413, -15.832], [-0.336, 3.413, -15.833], [-9.627, 0.705, -15.822], [-9.609, 3.456, -15.821], [-1.903, 2.034, -14.51], [-7.981, 4.83, -14.505], [-11.241, 4.792, -14.494], [-7.998, 2.073, -14.503], [-5.105, 2.084, -14.505], [-14.083, 2.069, -14.507], [-11.227, 2.1, -14.497], [-5.044, 4.771, -14.488], [-14.146, 4.786, -14.492], [-1.904, 4.789, -14.487], [-9.677, 0.712, -13.079], [-9.54, 3.535, -13.085], [-0.233, 0.756, -13.062], [-3.6, 0.758, -13.043], [-0.302, 3.315, -13.02], [-3.476, 3.313, -13.021], [-6.469, 0.704, -12.857], [-12.629, 0.716, -12.824], [-6.595, 3.474, -12.816], [-12.738, 3.482, -12.813], [-1.9, 2.028, -11.892], [-8.239, 2.097, -11.842], [-10.972, 2.184, -11.83], [-8.121, 4.852, -11.797], [-11.087, 4.736, -11.779], [-1.902, 4.775, -11.896], [-4.796, 4.706, -11.774], [-14.426, 4.742, -11.764], [-5.046, 2.131, -11.753], [-14.175, 2.073, -11.75], [-1.917, 1.176, -9.675], [-9.609, 1.613, -9.692], [-7.751, 0.129, -9.571], [-11.461, 0.115, -9.584], [-3.964, 5.322, -9.58], [-15.261, 5.32, -9.568], [-13.499, 1.407, -9.557], [-5.714, 1.42, -9.562], [-1.92, 2.606, -7.734], [-7.69, 4.141, -7.691], [-11.529, 4.145, -7.691], [-13.42, 2.749, -7.655], [-5.796, 2.75, -7.655], [-9.612, 2.814, -7.695], [-3.831, 3.995, -7.674], [-0.005, 3.986, -7.67], [-13.46, 1.349, -5.766], [-9.612, 1.394, -5.796], [-5.765, 1.35, -5.767], [-1.921, 1.33, -5.764], [-11.528, 0.025, -5.756], [-7.696, 0.024, -5.757], [-3.835, -0.023, -5.781], [-0.005, -0.024, -5.781], [-11.539, 4.08, -3.846], [-7.693, 4.08, -3.846], [-3.846, 4.08, -3.846], [0.0, 4.08, -3.846], [-9.616, 2.72, -3.846], [-5.77, 2.72, -3.846], [-1.923, 2.72, -3.846], [-13.462, 2.72, -3.846], [-9.616, 1.36, -1.923], [-5.77, 1.36, -1.923], [-1.923, 1.36, -1.923], [-13.462, 1.36, -1.923], [-7.693, 0.0, -1.923], [-3.846, 0.0, -1.923], [0.0, 0.0, -1.923], [-11.539, 0.0, -1.923], [-7.693, 4.08, 0.0], [-3.846, 4.08, 0.0], [0.0, 4.08, 0.0], [-11.539, 4.08, 0.0], [-5.77, 2.72, 0.0], [-1.923, 2.72, 0.0], [-13.462, 2.72, 0.0], [-9.616, 2.72, 0.0], [-5.77, 1.36, 1.923], [-1.923, 1.36, 1.923], [-13.462, 1.36, 1.923], [-9.616, 1.36, 1.923], [-3.846, 0.0, 1.923], [0.0, 0.0, 1.923], [-11.539, 0.0, 1.923], [-7.693, 0.0, 1.923], [-3.846, 4.08, 3.846], [0.0, 4.08, 3.846], [-11.539, 4.08, 3.846], [-7.693, 4.08, 3.846], [-1.923, 2.72, 3.846], [-13.462, 2.72, 3.846], [-9.616, 2.72, 3.846], [-5.77, 2.72, 3.846], [-1.914, 1.392, 5.783], [-13.469, 1.373, 5.786], [-9.617, 1.331, 5.766], [-5.78, 1.332, 5.748], [-0.003, 0.028, 5.765], [-11.536, -0.015, 5.786], [-7.706, -0.035, 5.783], [-3.841, 0.026, 5.748], [-7.702, 3.97, 7.669], [-1.921, 2.824, 7.67], [-3.87, 4.092, 7.639], [-11.51, 4.003, 7.68], [-13.498, 2.792, 7.681], [-5.754, 2.701, 7.642], [-15.4, 4.2, 7.741], [-9.609, 2.595, 7.744], [-3.814, 0.001, 9.541], [-5.813, 1.346, 9.541], [-11.632, 5.341, 9.579], [-13.377, 1.449, 9.578], [-7.568, 5.251, 9.601], [-2.059, 1.536, 9.598], [-0.047, 0.179, 9.688], [-9.577, 1.172, 9.69], [-3.27, 4.735, 11.739], [-6.36, 2.04, 11.74], [-3.038, 2.103, 11.767], [-6.592, 4.684, 11.77], [-9.41, 4.722, 11.897], [-12.34, 4.716, 11.785], [-12.668, 2.066, 11.785], [-0.213, 2.058, 11.888], [-9.442, 2.008, 11.908], [-0.18, 4.776, 11.904], [-4.819, 3.391, 12.74], [-4.81, 0.672, 12.784], [-11.064, 3.282, 12.985], [-13.949, 3.499, 12.983], [-11.108, 0.734, 13.035], [-1.795, 3.517, 13.054], [-13.901, 0.608, 13.033], [-7.822, 3.264, 13.059], [-1.867, 0.629, 13.077], [-7.762, 0.713, 13.084], [-9.451, 4.745, 14.497], [-0.176, 2.033, 14.488], [-3.367, 2.049, 14.475], [-6.254, 4.732, 14.481], [-3.42, 4.751, 14.494], [-6.203, 2.026, 14.5], [-0.175, 4.778, 14.511], [-9.449, 2.003, 14.516], [-12.552, 2.042, 14.576], [-12.462, 4.737, 14.576], [-7.848, 3.369, 15.82], [-1.771, 3.408, 15.813], [-7.836, 0.675, 15.83], [-1.787, 0.663, 15.824], [-14.077, 3.41, 15.91], [-14.059, 0.656, 15.919], [-10.96, 0.684, 15.921], [-10.944, 3.365, 15.91], [-4.804, 0.671, 15.961], [-4.806, 3.387, 15.959], [-3.24, 2.033, 17.271], [-0.248, 2.028, 17.235], [-12.523, 2.033, 17.277], [-9.379, 2.023, 17.251], [-6.363, 2.027, 17.283], [-3.246, 4.747, 17.282], [-0.254, 4.754, 17.252], [-12.501, 4.743, 17.274], [-9.384, 4.746, 17.233], [-6.368, 4.745, 17.27], [-1.74, 0.669, 18.659], [-14.072, 0.662, 18.621], [-10.954, 0.669, 18.618], [-7.884, 0.665, 18.646], [-4.795, 0.668, 18.644], [-1.735, 3.388, 18.659], [-14.079, 3.393, 18.62], [-10.948, 3.383, 18.616], [-7.884, 3.387, 18.645], [-4.799, 3.387, 18.644], [-3.273, 2.029, 20.033], [-0.193, 2.024, 20.007], [-12.515, 2.028, 19.99], [-9.434, 2.026, 20.001], [-6.336, 2.025, 20.01], [-3.27, 4.745, 20.035], [-0.198, 4.749, 20.018], [-12.514, 4.744, 19.99], [-9.435, 4.747, 19.994], [-6.335, 4.749, 20.006], [-1.712, 0.671, 21.398], [-14.056, 0.667, 21.38], [-10.968, 0.664, 21.365], [-7.89, 0.668, 21.359], [-4.817, 0.666, 21.396], [-1.705, 3.378, 21.398], [-14.06, 3.382, 21.38], [-10.967, 3.389, 21.363], [-7.886, 3.389, 21.357], [-4.826, 3.388, 21.396], [-3.262, 2.031, 22.748], [-0.184, 2.019, 22.792], [-12.512, 2.026, 22.731], [-9.399, 2.032, 22.746], [-6.393, 2.026, 22.765], [-3.244, 4.738, 22.747], [-0.186, 4.744, 22.803], [-12.53, 4.742, 22.731], [-9.397, 4.746, 22.73], [-6.393, 4.754, 22.749]]}}], "notes_on_the_results": {"notes": ["in 1 of its 3 cells the two crystals have mixed, so the interface isn't abrupt: the barrier there is that of the mixed layer found, and not of the contact's own crystal and face, and the interface energy includes the heat of that reaction, as far as this thin cell and short search let it go", "the search could add or remove atoms at the chemical potentials given, as if from a reservoir, and the interface energy includes what that gained; had the two crystals been their only source, with pure elements left over, the same cells would give 0.38 J/m², or less if those elements reacted in turn"]}, "run_times": ["structure search with the learned potential PET-MAD, 6 runs (100 to 224 atoms): 646 to 1,123 s each on 16 vCPUs (AMD EPYC, Intel Xeon).", "r²SCAN relaxation in our DFT code, 3 runs (114 to 224 atoms): 106 to 1,569 s each on 16 vCPUs (AMD EPYC, Intel Xeon).", "r²SCAN single point in our DFT code (224 atoms): 902 s on 60 vCPUs (AMD EPYC).", "r²SCAN single point in our DFT code (114 atoms): 351 s on 16 vCPUs (Intel Xeon).", "r²SCAN single point in our DFT code (218 atoms): 377 s on 60 vCPUs (Intel Xeon)."]}